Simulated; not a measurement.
{"formula": "MnSc2SnO6", "space_group": "R3", "property": "altermagnetism and spin splitting", "method": {"name": "r²SCAN+U (U = 1.7 eV on Mn)", "program": "dft", "known_error": "Its classing of a given order agreed with a second analysis for all 137 antiferromagnets in our tests, so it is as sure as the calculated order and structure."}, "notes": ["The values leave out spin–orbit coupling.", "The remaining notes are on the crystal's structure and ground state.", "In our tests on oxides of divalent Mn or Ni, the gap in r²SCAN with a U was mostly too narrow, by up to 1.8 eV.", "r²SCAN+U can choose the wrong magnetic order, or give one to a crystal that really has none."], "values": {"is_altermagnet": false, "largest_spin_moment_within_a_sphere_μB": 4.18}, "structure": {"cell": {"a": 5.352, "c": 14.373}, "sites": [["Mn", "3a", 0, 0, 0], ["Sc", "3a", 0, 0, 0.2164], ["Sc", "3a", 0, 0, 0.7188], ["Sn", "3a", 0, 0, 0.5111], ["O", "9b", 0.0044, 0.3122, 0.1152], ["O", "9b", 0.0486, 0.6811, 0.2781]], "relaxed_in": "r²SCAN+U (U = 1.7 eV on Mn)", "starting_structure": "a calculated one from the Alexandria database"}, "ground_state": {"method": "r²SCAN+U", "program": "dft", "energy_above_hull_meV_per_atom": 35, "magnetic_order": "antiferromagnetic"}, "notes_on_the_results": {"notes": ["In the calculated order, spins are opposed in 2/3 of the Mn–Mn pairs at 5.35 Å and in 2/3 at 5.70 Å. The real crystal's pattern can be another.", "It isn't an altermagnet, since a translation takes one spin's atoms to the other's, which makes the two spins' bands the same at every k-point. None of the orders that were searched is one."]}}